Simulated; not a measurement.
{"formula": "BeO", "space_group": "P4_2/mnm", "property": "band gap", "method": {"name": "HSE06, without phonons or spin–orbit coupling, but for the values that name the coupling", "program": "dft", "known_error": "In our tests on four oxides of alkali or alkaline-earth metals to which it gave over 4 eV, HSE06 was 1.0 to 1.7 eV narrower than the measured band gap."}, "notes": ["HSE06's band edges were sought on its k-mesh, at points where the ground state's bands lie at or near their edges, and where its own levels pointed to a narrower gap. So a place that symmetry doesn't fix is usually taken from those bands, and is only rough.", "Coordinates of k are in the reciprocal axes of the conventional cell.", "In hindsight, the tests on four oxides probably overstate HSE06's error by about a fifth, since for Li₂O and CaO they set its indirect gap against a measured one that is probably direct. With its direct gaps for those two, HSE06 is about 0.8 to 1.35 eV too narrow.", "The remaining notes are on the crystal's structure and ground state.", "A real form can lie above another if it is made at high pressure or temperature. DFT can also misrank two forms, as r²SCAN puts rutile above anatase, and hcp Co above bcc."], "caution": "The crystal's structure or ground state is in some doubt; see the notes after the results.", "values": {"band_gap_eV": 9.14, "gap_type": "indirect", "valence_top_at": "near k = (0.07, 0.07, 0.02)", "conduction_bottom_at": "Γ", "least_direct_gap_eV": 9.18, "least_direct_gap_at": "Γ", "band_gap_with_spin_orbit_eV": 9.13}, "measured": ["Measured on BeO (wurtzite, P63mc): band gap 10.6 eV.", "Measured on BeO (P63mc): band gap 10.5 eV (300 K, average over anisotropy).", "Measured on BeO (P63mc): band gap 10.6 eV.", "Measured on BeO (P63mc): band gap 10.59 eV (ground-state structure, not zinc-blende; at Γ)."], "structure": {"cell": {"a": 4.604, "c": 2.683}, "sites": [["Be", "4f", 0.1733, 0.1733, 0], ["O", "4g", 0.1888, 0.8112, 0]], "relaxed_in": "r²SCAN", "starting_structure": "a calculated one from the Materials Project"}, "ground_state": {"method": "r²SCAN", "program": "dft", "energy_above_hull_meV_per_atom": 15, "band_gap_eV": 8.09, "magnetic_order": "none"}, "notes_on_the_results": {"notes": ["At their nearest, the two edges' k-points lie 0.14 Å⁻¹ apart.", "The gap with spin–orbit coupling is HSE06's, less the 0.01 eV that the coupling takes from the gap in r²SCAN on this structure.", "The remaining notes are on the crystal's structure and ground state.", "The crystal lies 15 meV per atom above another structure of this formula, a measured one (COD 9008861) in space group P6_3mc."]}, "run_times": {"this_property": ["HSE06 single point with band energies (8 atoms, 108 k-points, bands at 1 k-point): 7 s on 16 vCPUs (AMD EPYC).", "r²SCAN+SOC single point with band energies (8 atoms, 160 k-points, with a search for the band edges): 5 s on 16 vCPUs (AMD EPYC).", "Together these used 3.2 vCPU-minutes.", "Of these, the runs added for a study of the band edges with spin–orbit coupling used 80 vCPU-seconds."]}}